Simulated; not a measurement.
{"series": "C6H6* → cyclo[CCHCHCHCHCH]* + H* (C6H6 is benzene, C6H6) on tetragonal WSi₂(112)", "what_changes": "the layer that covers the face", "about": "These values are gathered from the members' own records, and the series may have further members that aren't given here. A pair of members is compared in the methods that have both. The methods disagree on it if two put it in opposite orders, each by more than any stated margin, and it's otherwise too close to tell if one is within that margin. Signs are counted likewise. A percentage is null where the mean size is within the margin. Agreement between methods doesn't show that they're right.", "quantities": [{"quantity": "the top above the free molecule, in eV", "methods_and_checks": ["Plane-wave PAW DFT. rev-vdW-DF2 made the structures and vibrations, from starts that learned potentials proposed, and r²SCAN+rVV10, optB88-vdW and RPBE are single points on those structures. optB88-vdW is close kin to rev-vdW-DF2, so their agreement shows little. RPBE has no dispersion, so it binds large fragments too weakly, to the slab and to each other. A star marks what is adsorbed. Energies are electronic, with no zero-point energy unless they say so. PET-MAD ran with D3 dispersion. A covered cell keeps its whole layer, and no barrier to getting through that is counted. Against 15 barriers of small molecules on Ru, Rh, Ir and NiAl, derived from measurements (three are those of functionals that match molecular beams, one of them RPBE), the mean absolute error was 0.41 eV (46% of the mean size) in rev-vdW-DF2, 0.50 (55%) in r²SCAN+rVV10, 0.35 (39%) in optB88-vdW and 0.16 (18%) in RPBE. On average rev-vdW-DF2 put the 7 from the gas 0.56 eV (77%) too low, the 5 splittings on the surface 0.29 eV (31%) too low and the 3 recombinations 0.28 eV (22%) too high. In rev-vdW-DF2, 29 differences between them of over 0.2 eV (0.87 on average) were 58% off, and 86% had the right sign. So rev-vdW-DF2 missed our pass mark (0.2 eV and 25%, with differences under 50% off and 85% right in sign). RPBE met it. Trends between faces are barely tested. No measured case had a halogen, a precursor or a large ligand, or was on Mo or a silicide. That check is of clean faces. Among spectators only two values were checked, water's binding among O on Ru and CO's barrier to burning among O on Rh (with 0.44 of a layer, against the measured 0.5), and the mean absolute error was 0.18 eV (20% of the mean size) in rev-vdW-DF2, 0.33 (37%) in r²SCAN+rVV10, 0.18 (21%) in optB88-vdW and 0.27 (30%) in RPBE. These are too few for a pass."], "members": [{"member": "none", "rev-vdW-DF2": 0.37, "r²SCAN+rVV10": 0.33, "optB88-vdW": 0.38, "RPBE": 1.06}, {"member": "Si*, 18 in the cell, or 14.5 a nm²", "note": "Its own record lists doubts.", "rev-vdW-DF2": 0.12, "r²SCAN+rVV10": 0.02, "optB88-vdW": 0.1, "RPBE": 0.95}], "agreement": {"margin": 0.05, "all methods but RPBE": {"on_each_member's_sign": {"agree": 1, "disagree": 0, "too_close_to_tell": 1}, "on_each_pair's_order": {"agree": 1, "disagree": 0}}, "all methods": {"on_each_member's_sign": {"agree": 1, "disagree": 0, "too_close_to_tell": 1}, "on_each_pair's_order": {"agree": 1, "disagree": 0}}, "r²SCAN+rVV10 against rev-vdW-DF2": {"on_each_member's_sign": {"agree": 1, "disagree": 0, "too_close_to_tell": 1}, "on_each_pair's_order": {"agree": 1, "disagree": 0}, "mean_difference": -0.07, "mean_absolute_difference_as_percent_of_the_mean_size": 28.6, "mean_absolute_difference_in_changes_between_members_as_percent_of_their_mean_size": 24.0}, "optB88-vdW against rev-vdW-DF2": {"on_each_member's_sign": {"agree": 2, "disagree": 0}, "on_each_pair's_order": {"agree": 1, "disagree": 0}, "mean_difference": -0.005, "mean_absolute_difference_as_percent_of_the_mean_size": 6.1, "mean_absolute_difference_in_changes_between_members_as_percent_of_their_mean_size": 12.0}, "RPBE against rev-vdW-DF2": {"on_each_member's_sign": {"agree": 2, "disagree": 0}, "on_each_pair's_order": {"agree": 1, "disagree": 0}, "mean_difference": 0.76, "mean_absolute_difference_as_percent_of_the_mean_size": 310.2, "mean_absolute_difference_in_changes_between_members_as_percent_of_their_mean_size": 56.0}}}]}